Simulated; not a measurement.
{"fragment": "SiI2CH3", "formula": "SiCH3I2", "face": "Mo₅Si₃(110)", "about": "Part of a network of reactions for the thermal atomic layer deposition of Mo5Si3 on itself. The slab was cut from the crystal at rev-vdW-DF2's lattice (a = 9.661, c = 4.905 Å), and is 6.8 Å thick, with its lowest 39% of atoms held and Si outermost. In rev-vdW-DF2 it had the lowest surface energy of 18 endings of 3 low-index faces that aren't polar, each in its smallest cell, at chemical potentials midway between those of the film's equilibria with its two neighbouring solids. In rev-vdW-DF2's tests of this slab with Cl, CO and an adatom, a finer k-mesh than the energies' moved an energy of adsorption by up to 0.01 eV (0.7%), a wider cell (where the site was the same) by 0.010 eV (0.5%), and more held layers by 0.11 eV (5.8%), where the percentages are of those energies' mean size.", "method": "Plane-wave PAW DFT. rev-vdW-DF2 made the structures and vibrations, from starts that learned potentials proposed, and r²SCAN+rVV10, optB88-vdW and RPBE are single points on those structures. optB88-vdW is close kin to rev-vdW-DF2, so their agreement shows little, and RPBE has no dispersion, so it binds large fragments too weakly. A star marks what is adsorbed. Each fragment is alone in its cell on a clean face, where a film that grows is crowded and rough. Energies are electronic, with no zero-point energy unless they say so. The slab is Mo30Si24, with its lowest 21 atoms held, in a cell of 1.01 nm² by 25 Å, with a dipole correction. Its k-mesh is 2×2 shifted for structures and 3×3 for energies, which are extrapolated from a Gaussian smearing of 0.2 eV. Each energy had a search for lower electronic states. rev-vdW-DF2's also tested for a magnet, and the other methods have spin only where it found one. Free molecules and solids were relaxed in rev-vdW-DF2 too, in cells and meshes of their own, and each method has one cutoff for them and the slab. Atoms count as bonded within 1.22 times the sum of their covalent radii plus 0.1 Å, and hollows of different stacking aren't told apart. Wavenumbers are with the slab held still, so by the reduced mass the stretch of a bond to one of its atoms is too low, by up to about half where that atom is much the lighter.", "search": "The learned potential PET-MAD relaxed 112 starts, which were made by docking it at random sites. It then tried 64 changes to the lowest. Another learned potential relaxed 144 more starts. DFT relaxed 5 of the proposed structures.", "known_errors": ["Against 9 binding energies of H, O and small molecules on Ru, Rh and Ir, derived from measurements, the mean absolute error was 0.33 eV (29% of the mean size) in rev-vdW-DF2, 0.49 (43%) in r²SCAN+rVV10, 0.33 (29%) in optB88-vdW and 0.29 (25%) in RPBE. In rev-vdW-DF2, all of them were too strong. RPBE's error is mostly that of NH₃ and two alkanes, which it binds too weakly or not at all. In rev-vdW-DF2, 7 differences between them of over 0.2 eV (0.61 on average) were 25% off, and 100% had the right sign. So rev-vdW-DF2 missed our pass mark (0.2 eV and 25%, with differences under 50% off and 85% right in sign). Trends between faces are barely tested. No measured case had a halogen, a precursor or a large ligand, or was on Mo or a compound.", "A random 75 early fragments were searched again, about three times as hard and from another seed. In rev-vdW-DF2 that found a state over 0.1 eV lower (3% of a mean formation energy) in 6 of them, by at most 0.8 eV. The larger ones among them had had about 50 to 65 starts on PET-MAD, where later ones have 112."], "first_starts_that_became_something_else_on_PET-MAD": {"SiICH3* + I*": 17, "SiCH3* + 2 I*": 16}, "formation_energy_eV": {"reaction": "CH4(g) + SiH4(g) + 2 HI(g) → SiI2CH3* + 3.5 H2(g)", "rev-vdW-DF2": -2.59, "r²SCAN+rVV10": -2.58, "optB88-vdW": -2.61, "RPBE": -1.1, "range": "1.51 eV, 68% of their mean size (0.03 eV without RPBE)", "signs": "agree"}, "in_rev-vdW-DF2": {"bonded": "Si to 1 Mo and 1 Si; I to 1 Mo", "bonds_to_the_slab_Å": {"Si5–Mo(s)": [2.5], "Si5–Si(s)": [2.85], "I7–Mo(s)": [2.9]}, "own_bonds_Å": {"C1–H2": 1.1, "C1–H3": 1.1, "C1–H4": 1.1, "C1–Si5": 1.89, "Si5–I6": 2.57, "Si5–I7": 2.65}, "bader_charge_e": -0.24, "bader_charges_e": {"C1": -0.71, "H2": 0.03, "H3": 0.02, "H4": 0.03, "Si5": 1.22, "I6": -0.46, "I7": -0.36}, "work_function_eV": {"clean": 4.92, "with_it": 4.8}, "d_band_centre_of_the_bonded_atoms_when_clean_eV": -0.32, "largest_move_of_a_slab_atom_Å": 0.22, "wavenumbers_cm-1": "18 27 49 64 83 94 142 172 194 220 227 305 664 751 771 1221 1387 1394 2934 3011 3025", "poses_and_their_eV_above_it_on_the_structures_mesh": [["Si to 1 Mo and 1 Si; I to 1 Mo", 0.0], ["Si to 1 Mo and 1 Si; I to 2 Mo", 0.18]], "structure_Å": "C1 0.00 0.00 3.04; H2 0.52 0.97 3.11; H3 0.75 -0.79 2.85; H4 -0.50 -0.20 4.00; Si5 -1.27 0.02 1.64; I6 -3.08 1.52 2.66; I7 -2.46 -2.32 2.07; Mo(s) -1.00 -0.13 -0.84; Si(s) -0.48 2.23 0.03; Mo(s) -2.89 -2.24 -0.80"}, "doubts": ["Some of these results are doubtful; see the notes after them."], "notes_on_the_results": {"doubts": ["In DFT 1 of its 5 starts didn't stay whole, and the lowest of those became SiICH3* + I*, so this minimum may be a high and short-lived one, whose energy is no guide to how strongly the face binds it."]}, "run_times": ["a search for a fragment's poses with the learned potential PET-MAD (61 atoms): 540 s on 16 vCPUs (Intel Xeon).", "relaxations with a learned potential, and not DFT (61 atoms): 22 s on one shared H100.", "rev-vdW-DF2 relaxation of a slab, 6 runs (54 to 61 atoms): 20 to 226 s each on 16 vCPUs (AMD EPYC, Intel Xeon).", "rev-vdW-DF2 single point on a slab, with a search for lower electronic states, 3 runs (54 to 61 atoms): 17 to 360 s each on 16 vCPUs (AMD EPYC, Intel Xeon).", "r²SCAN+rVV10 single point on a slab, with a search for lower electronic states, 2 runs (54 to 61 atoms): 51 to 94 s each on 16 vCPUs (AMD EPYC).", "optB88-vdW single point on a slab, with a search for lower electronic states, 2 runs (54 to 61 atoms): 36 to 41 s each on 16 vCPUs (Intel Xeon).", "RPBE single point on a slab, with a search for lower electronic states, 2 runs (54 to 61 atoms): 41 to 52 s each on 16 vCPUs (Intel Xeon).", "rev-vdW-DF2 force constants of an adsorbate by finite differences in the DFT code, 2 runs (61 atoms): 192 to 317 s each on 16 vCPUs (AMD EPYC)."]}